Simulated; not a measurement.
{"formula": "YScP", "space_group": "I4/mmm", "property": "magnetic moments under pressure", "method": {"name": "r²SCAN, from cells of slightly less and more volume with the shape and atoms relaxed, at 0 K", "program": "dft", "known_error": "In our tests of r²SCAN on three strongly magnetic metals, the net moment's fall with pressure was within 12% of the measured one in two of them, but three times too small in YFe₂, and in 29 crystals whose d ln m/d ln V was 1 or more, another meta-GGA found no magnetic order in half, and typically differed by a factor of two in the rest."}, "notes": ["The remaining notes are on the crystal's structure and ground state.", "r²SCAN can give a metal moments that are too large, or that the real one lacks, and can choose the wrong order."], "values": {"log_moment_slope_with_log_volume": 1.66, "hydrostatic_bulk_modulus_GPa": 84.8}, "structure": {"cell": {"a": 4.052, "c": 15.362}, "sites": [["Y", "4e", 0, 0, 0.1789], ["Sc", "4c", 0, 0.5, 0], ["P", "4e", 0, 0, 0.3725]], "relaxed_in": "r²SCAN", "starting_structure": "a calculated one from the Alexandria database"}, "ground_state": {"method": "r²SCAN", "program": "dft", "energy_above_hull_meV_per_atom": 59, "magnetic_order": "ferromagnetic"}, "notes_on_the_results": {"notes": ["With 2% less and more volume (steps of 0.02 in ln V), and the shape and atoms relaxed, in the same magnetic order, the pressure changes by +1.76 and −1.63 GPa, which is a bulk modulus of 84.8 GPa. Each 1% of volume changes a by 0.35% and c by 0.30%.", "The integral of the spin density's size, which is 0.41 μB per atom, changes by −2.96% when squeezed and by +3.66% when stretched, so d ln m/d ln V is 1.66. The net moment changes by −0.033 and +0.041 μB per formula unit."]}, "run_times": {"this_property": ["r²SCAN relaxation in a fixed cell, 5 runs (6 atoms, 800 k-points, spin-polarised): from 9 s (2 steps) to 16 s (4 steps) on 16 vCPUs, summing to 64 s."]}}